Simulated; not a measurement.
{"material": "amorphous SiO₂/largely crystalline HfO₂ with an oxide layer of 75% Li and 25% Sc", "family": "dipole layers between amorphous silica and largely crystalline hafnia", "design": {"dopant": "Li", "codopant": "Sc", "share": 25}, "added_cations_1e14_per_cm2": {"Li": 5.44, "Sc": 1.81}, "method": "Learned potentials made this structure. NEP89 quenched the two films, and PET-MAD relaxed them, and then, with every mass set to 25 u, melted the middle of the stack at 5000 K, held it at 3200 K for 4.5 ps, cooled it to 1400 K in 9 ps and then to 100 K, and relaxed it. r²SCAN at 500 eV (PAW, Γ point, dipole correction) then relaxed it for up to 12 steps, towards 0.12 eV/Å. Atoms tagged 0 stayed where the potentials put them, and those tagged 2 moved as one body. The undoped stacks' and crystalline oxides' values were calculated beforehand in the DFT code, with the same PAW files. A threshold shift is the vacuum step of a blank, which is the same stack with a layer of HfO₂, less this stack's.", "check_against_measurements": "This method missed its check: for six elements, differences between mean shifts were 0.32 V off, where 0.25 was allowed and predicting no change gives 0.44. That supports a large change's direction, and not its size. The other quantities are unchecked. No measured shift was compared for Li. Measured with Sc alone, in other stacks: −0.05 V for a whole film of its oxide, with fixed charge taken out (Adachi et al., ECS Transactions 11(4), 157, 2007).", "limits": "There is no silicon channel, gate metal or fixed charge, and the layer was put at the interface by hand. The potentials have no explicit long-range electrostatics. PET-MAD's energies favour large dipoles more than r²SCAN's do, so it probably exaggerates differences between layers. The slab's free faces can set its gap. The melt's height is fixed by an assumed volume for each oxide, which the added thickness mostly repeats.", "note": "This is one small glass. Its step scatters from glass to glass by 0.6 to 1.2 V, depending on the layer, so only the mean of many is a prediction. A state's shares are as the DFT code divides it among the atoms, and another division would give other shares.", "zero_of_the_shifts": "The blank only adds HfO₂ to HfO₂, which should shift nothing, yet its vacuum step lies 0.26 ± 0.05 V from that of the stack with no layer, for an unknown cause. So the zero of these shifts is unsure by about that much, and those from the blank were mostly more negative than the measured ones.", "threshold_shift_of_all_cells_V": {"mean": -0.676, "standard_error": 0.066, "cells": 127, "mean_from_the_stack_with_no_layer": -0.414}, "r2SCAN": {"vacuum_step_hafnia_less_silica_eV": -0.617, "slab_gap_eV": 4.339, "highest_filled_state_shares": {"O": 0.94, "Si": 0.01, "Hf": 0.04, "Li": 0.01, "Sc": 0.01}, "lowest_empty_state_shares": {"O": 0.45, "Si": 0.05, "Hf": 0.42, "Li": 0.01, "Sc": 0.07}, "threshold_shift_V": -0.779, "largest_force_left_eV_per_angstrom": 0.198, "dopants": {"Li": {"effective_coordination_number": 3.32, "oxygen_bond_angstrom": 1.995, "share_of_its_oxygens_on_Si": 0.44, "share_of_its_oxygens_on_Hf": 0.67}, "Sc": {"effective_coordination_number": 4.42, "oxygen_bond_angstrom": 2.06, "share_of_its_oxygens_on_Si": 0.4, "share_of_its_oxygens_on_Hf": 0.7}}, "Si_O_Si_bridges": 44, "oxygens_on_one_Si": 8, "O_O_bonds": 0}, "structure_from_the_learned_potentials": {"cell_angstrom": [10.5, 10.5, 28.0], "elements": "O O Si O Si O O O O O Si Si O O O O O O O Si O O Si O O O O O Si O O O O Si O Si O Si O O Si O O O Si O O O Si O Si Si Si Si Si O O O O O O O O O Si Si Si Si O Si O Si O O O Hf O O O O O O O Hf Hf O O O O O Hf Hf O O O O O O Hf Hf O O Hf O Hf O O Hf Hf O Hf Hf O O Hf O Hf O O Hf O O O O O O Hf O Hf O O Hf O O O Hf O Hf Hf O O Hf Hf O O O Li Li Li O Li O Li Sc Sc O O Li", "tags": "11101100100001111100010011001010101110101001101101000000001100000111111121221212111222211121221111211111122112211222122221212222112211121122211211111111111111", "positions_angstrom": [[3.183, 3.356, 12.053], [10.162, 4.389, 9.578], [2.586, 0.132, 9.582], [2.556, 7.418, 8.904], [2.062, 10.192, 14.062], [6.286, 2.87, 13.596], [2.048, 0.667, 8.077], [3.734, 3.728, 6.143], [1.37, 9.643, 10.021], [0.396, 8.59, 7.859], [4.088, 7.032, 8.554], [5.14, 9.681, 7.025], [4.251, 5.845, 7.466], [6.115, 3.006, 16.722], [3.85, 9.632, 10.098], [8.84, 7.807, 15.331], [0.226, 7.392, 10.24], [8.662, 4.461, 11.932], [7.866, 5.01, 7.754], [4.957, 4.532, 6.828], [5.914, 10.472, 8.226], [8.218, 0.047, 9.501], [1.022, 4.642, 8.717], [4.654, 8.32, 7.764], [7.058, 1.579, 11.235], [6.353, 9.077, 10.483], [7.579, 8.41, 8.055], [7.849, 2.363, 8.494], [9.886, 3.786, 11.069], [9.134, 9.117, 5.983], [1.489, 8.911, 13.287], [1.551, 3.405, 7.805], [7.004, 4.368, 10.07], [1.189, 8.236, 9.208], [6.623, 0.174, 13.487], [9.509, 7.546, 11.392], [4.686, 7.93, 12.292], [7.139, 3.821, 8.574], [3.072, 5.88, 12.021], [9.204, 5.132, 5.611], [2.298, 4.558, 11.428], [6.347, 9.361, 5.949], [3.873, 10.435, 6.352], [2.217, 4.837, 9.818], [4.847, 8.492, 10.758], [7.524, 7.031, 5.868], [6.02, 5.639, 12.058], [2.15, 0.947, 12.944], [2.306, 0.413, 6.493], [2.688, 1.458, 10.448], [7.704, 5.474, 6.206], [7.001, 9.549, 9.049], [0.225, 5.644, 5.999], [2.143, 3.384, 6.263], [7.676, 8.526, 6.43], [5.615, 3.677, 8.045], [6.231, 4.824, 5.799], [2.024, 1.841, 5.76], [4.842, 7.041, 9.959], [9.483, 2.224, 10.711], [0.423, 7.21, 5.543], [0.58, 5.734, 7.593], [1.295, 9.807, 5.828], [1.266, 4.502, 5.434], [0.193, 8.676, 6.268], [4.6, 6.262, 12.646], [7.418, 5.356, 11.272], [8.135, 1.597, 9.995], [8.141, 6.757, 10.865], [6.207, 1.562, 12.689], [4.679, 1.233, 12.197], [3.18, 1.734, 11.99], [9.29, 7.023, 20.731], [1.74, 3.144, 17.273], [7.541, 9.776, 22.504], [5.793, 8.487, 22.125], [4.169, 0.451, 18.881], [2.295, 4.503, 20.541], [2.427, 5.672, 16.856], [4.045, 2.093, 22.563], [0.886, 5.68, 14.654], [2.414, 0.677, 17.01], [0.68, 2.819, 15.022], [9.297, 3.245, 22.129], [0.542, 0.659, 21.03], [5.799, 4.495, 20.544], [0.546, 2.093, 22.558], [4.116, 3.205, 18.465], [3.563, 10.049, 14.704], [9.173, 0.364, 16.812], [9.291, 8.488, 22.123], [9.424, 9.602, 18.384], [4.038, 9.778, 22.499], [7.542, 7.336, 22.551], [4.137, 5.687, 18.959], [5.995, 8.41, 16.292], [3.923, 8.537, 18.095], [9.302, 5.799, 16.837], [7.542, 5.904, 21.025], [7.66, 1.806, 17.415], [5.697, 0.476, 16.709], [0.831, 0.073, 15.082], [5.71, 9.513, 18.234], [7.517, 3.223, 18.817], [0.511, 1.543, 16.499], [4.04, 7.338, 22.551], [4.043, 4.533, 22.496], [2.462, 4.566, 18.493], [9.407, 6.083, 14.574], [0.538, 9.779, 22.495], [4.041, 5.906, 21.025], [7.437, 6.93, 16.734], [7.462, 0.437, 18.869], [7.547, 2.091, 22.566], [4.043, 0.659, 21.037], [0.544, 4.534, 22.492], [2.013, 4.214, 15.432], [5.796, 9.746, 20.546], [2.293, 7.026, 20.727], [5.797, 3.242, 22.131], [2.295, 1.774, 20.742], [9.432, 2.853, 17.246], [5.792, 7.02, 20.734], [0.621, 8.56, 17.979], [2.29, 9.749, 20.541], [9.295, 4.498, 20.541], [2.296, 3.245, 22.127], [5.796, 1.77, 20.749], [4.085, 1.883, 17.004], [0.498, 0.48, 18.893], [9.293, 1.774, 20.745], [7.544, 0.657, 21.038], [0.544, 5.382, 18.904], [7.528, 5.756, 18.784], [5.794, 5.665, 16.81], [2.292, 8.49, 22.12], [7.71, 8.432, 18.174], [5.83, 4.417, 18.4], [0.542, 5.908, 21.019], [7.547, 4.532, 22.499], [9.287, 9.749, 20.544], [9.199, 4.527, 18.393], [2.313, 9.73, 18.417], [0.543, 7.338, 22.547], [9.966, 6.768, 12.741], [9.269, 9.074, 11.747], [4.096, 6.768, 17.25], [1.4, 7.045, 13.281], [0.529, 9.746, 11.852], [3.798, 3.179, 15.447], [7.613, 9.783, 11.999], [0.772, 4.113, 11.874], [10.018, 9.221, 14.656], [5.472, 9.798, 14.955], [5.804, 4.324, 14.949], [7.547, 5.422, 14.859], [4.536, 5.777, 14.159], [0.646, 6.697, 17.346]]}, "structure_after_r2SCAN": {"cell_angstrom": [10.5, 10.5, 28.0], "elements": "O O Si O Si O O O O O Si Si O O O O O O O Si O O Si O O O O O Si O O O O Si O Si O Si O O Si O O O Si O O O Si O Si Si Si Si Si O O O O O O O O O Si Si Si Si O Si O Si O O O Hf O O O O O O O Hf Hf O O O O O Hf Hf O O O O O O Hf Hf O O Hf O Hf O O Hf Hf O Hf Hf O O Hf O Hf O O Hf O O O O O O Hf O Hf O O Hf O O O Hf O Hf Hf O O Hf Hf O O O Li Li Li O Li O Li Sc Sc O O Li", "tags": "11101100100001111100010011001010101110101001101101000000001100000111111121221212111222211121221111211111122112211222122221212222112211121122211211111111111111", "positions_angstrom": [[3.357, 3.418, 11.899], [10.17, 4.366, 9.549], [2.617, 0.124, 9.568], [2.556, 7.418, 8.904], [2.335, 10.333, 14.019], [6.6, 2.949, 13.441], [2.048, 0.667, 8.077], [3.734, 3.728, 6.143], [1.402, 9.639, 10.032], [0.396, 8.59, 7.859], [4.088, 7.032, 8.554], [5.14, 9.681, 7.025], [4.251, 5.845, 7.466], [6.785, 3.448, 16.634], [3.874, 9.615, 10.094], [9.057, 8.095, 15.062], [0.233, 7.337, 10.15], [8.717, 4.347, 11.822], [7.866, 5.01, 7.754], [4.957, 4.532, 6.828], [5.914, 10.472, 8.226], [8.265, 0.014, 9.427], [1.022, 4.642, 8.717], [4.654, 8.32, 7.764], [7.177, 1.624, 11.117], [6.382, 9.073, 10.482], [7.579, 8.41, 8.055], [7.849, 2.363, 8.494], [9.965, 3.704, 11.019], [9.134, 9.117, 5.983], [1.518, 9.096, 13.371], [1.551, 3.405, 7.805], [6.956, 4.425, 10.048], [1.189, 8.236, 9.208], [6.828, 0.259, 13.377], [9.596, 7.515, 11.352], [4.726, 7.916, 12.26], [7.139, 3.821, 8.574], [3.12, 5.895, 11.987], [9.204, 5.132, 5.611], [2.351, 4.564, 11.379], [6.347, 9.361, 5.949], [3.873, 10.435, 6.352], [2.231, 4.885, 9.784], [4.877, 8.486, 10.739], [7.524, 7.031, 5.868], [6.115, 5.614, 12.158], [2.384, 0.996, 12.825], [2.306, 0.413, 6.493], [2.84, 1.484, 10.352], [7.704, 5.474, 6.206], [7.001, 9.549, 9.049], [0.225, 5.644, 5.999], [2.143, 3.384, 6.263], [7.676, 8.526, 6.43], [5.615, 3.677, 8.045], [6.231, 4.824, 5.799], [2.024, 1.841, 5.76], [4.876, 7.032, 9.942], [9.63, 2.137, 10.609], [0.423, 7.21, 5.543], [0.58, 5.734, 7.593], [1.295, 9.807, 5.828], [1.266, 4.502, 5.434], [0.193, 8.676, 6.268], [4.652, 6.271, 12.603], [7.489, 5.305, 11.286], [8.25, 1.56, 9.914], [8.198, 6.721, 10.934], [6.411, 1.633, 12.579], [4.875, 1.334, 12.111], [3.377, 1.8, 11.869], [10.008, 7.708, 20.573], [2.592, 3.696, 17.13], [8.259, 10.461, 22.346], [6.512, 9.172, 21.967], [4.83, 1.108, 18.768], [3.013, 5.188, 20.383], [3.18, 6.274, 16.658], [4.763, 2.778, 22.405], [1.365, 6.012, 14.6], [3.109, 1.174, 16.811], [1.635, 3.251, 14.813], [10.015, 3.929, 21.971], [1.26, 1.344, 20.872], [6.517, 5.18, 20.386], [1.264, 2.778, 22.4], [4.852, 3.865, 18.392], [3.847, 10.033, 14.542], [9.834, 1.005, 16.675], [10.01, 9.173, 21.965], [10.096, 10.287, 18.263], [4.756, 10.462, 22.341], [8.26, 8.02, 22.393], [4.875, 6.351, 18.777], [6.444, 8.845, 16.358], [4.542, 9.155, 18.091], [9.888, 6.396, 16.702], [8.26, 6.589, 20.866], [8.458, 2.482, 17.276], [6.111, 0.907, 16.521], [1.286, 0.421, 15.12], [6.306, 10.147, 18.145], [8.28, 3.91, 18.649], [1.268, 2.119, 16.319], [4.758, 8.023, 22.392], [4.761, 5.218, 22.338], [3.201, 5.207, 18.319], [9.842, 6.28, 14.543], [1.256, 10.464, 22.337], [4.759, 6.591, 20.866], [8.051, 7.583, 16.766], [8.171, 1.138, 18.718], [8.265, 2.776, 22.408], [4.761, 1.344, 20.879], [1.262, 5.219, 22.334], [2.86, 4.81, 15.219], [6.514, 10.431, 20.388], [3.011, 7.711, 20.569], [6.515, 3.926, 21.973], [3.014, 2.458, 20.584], [10.249, 3.506, 17.115], [6.51, 7.705, 20.576], [1.243, 9.174, 17.839], [3.008, 10.434, 20.383], [10.013, 5.183, 20.383], [3.014, 3.93, 21.969], [6.514, 2.455, 20.591], [4.716, 2.458, 16.985], [1.197, 1.131, 18.733], [10.011, 2.459, 20.587], [8.262, 1.341, 20.88], [1.275, 6.036, 18.711], [8.23, 6.434, 18.678], [6.586, 6.145, 16.584], [3.01, 9.174, 21.962], [8.373, 9.146, 18.046], [6.54, 5.023, 18.25], [1.26, 6.593, 20.861], [8.265, 5.217, 22.341], [10.005, 10.434, 20.386], [9.934, 5.171, 18.263], [2.928, 10.316, 18.279], [1.261, 8.023, 22.388], [10.242, 6.754, 12.618], [9.35, 9.048, 11.663], [4.837, 7.426, 17.092], [1.638, 7.25, 13.136], [0.551, 9.81, 11.877], [4.536, 3.536, 15.324], [7.709, 9.692, 12.038], [0.86, 4.02, 11.812], [10.4, 9.564, 14.711], [5.747, 10.116, 14.972], [6.388, 4.465, 14.76], [8.276, 5.146, 14.546], [4.545, 5.824, 14.135], [1.398, 7.288, 17.11]]}, "run_times": ["melt and quench of 2 cells with the learned potential PET-MAD, 64 runs (158 atoms): 2,094 to 6,253 s each on 4 vCPUs (AMD EPYC, Intel Xeon).", "r²SCAN relaxation, 127 runs (158 atoms): 86 to 1,004 s each on 16 vCPUs (AMD EPYC, Intel Xeon).", "HSE06 single point, 4 runs (158 atoms): 359 to 595 s each on 16 vCPUs (AMD EPYC, Intel Xeon)."]}